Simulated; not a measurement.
{"formula": "Nb4WSi3", "space_group": "I4/mcm", "property": "electric field gradients and quadrupole couplings", "method": {"name": "r²SCAN", "program": "dft", "known_error": "In our tests on 74 crystals, 83 quadrupole couplings of various elements lay typically 10% from the measured ones, and within 25% four times in five, though small ones can be far off."}, "notes": ["The gradients are for atoms at rest. Vzz is the tensor's principal value of largest size. A coupling is the size of eQVzz/h, for the isotope's tabulated quadrupole moment Q (Stone, IAEA, INDC(NDS)-0833, 2021). A site's number counts its element's sites in the structure's order.", "Spin–orbit coupling is left out, which can move the gradients at and beside W. In our tests it moved some heavy elements' by next to nothing, and Bi's in Bi₂Se₃ by over half.", "We haven't compared a gradient at W with measurement, so the known error doesn't cover it."], "caution": "Some of these results are doubtful; see the notes after them.", "values": {"sites": {"Nb": {"Vzz_1e21_V_per_m2": -1.43, "asymmetry": 0.2, "Vzz_axis": "at right angles to c (towards a neighbouring Nb)", "isotope": "93Nb", "quadrupole_coupling_size_MHz": 11.1, "highest_NQR_line_MHz": 1.84}, "W": {"Vzz_1e21_V_per_m2": -21.4, "asymmetry": 0.0}, "Si1": {"Vzz_1e21_V_per_m2": 4.06, "asymmetry": 0.0}, "Si2": {"Vzz_1e21_V_per_m2": 3.22, "asymmetry": 0.34}}}, "structure": {"cell": {"a": 9.948, "c": 5.053}, "sites": [["Nb", "16k", 0.0779, 0.2206, 0], ["W", "4b", 0, 0.5, 0.25], ["Si", "4a", 0, 0, 0.25], ["Si", "8h", 0.1617, 0.6617, 0]], "relaxed_in": "r²SCAN", "starting_structure": "a calculated one, made by putting other elements into a structure from the Materials Project or the Crystallography Open Database and relaxing it with the learned potential PET-OMat"}, "ground_state": {"method": "r²SCAN", "program": "dft", "energy_above_hull_meV_per_atom": 0, "magnetic_order": "none"}, "notes_on_the_results": {"notes": ["By Löwdin's projections, Nb's d orbitals hold 4.41 electrons, and dxy + dx²−y² − (dxz + dyz)/2 − dz² is −0.08, with z along the axis of Vzz. These counts move charge from anions to cations, so they compare only between sites with like neighbours, and to about 0.03 electron. A positive imbalance makes Vzz more positive, but uneven p orbitals, which aren't counted, often outweigh it.", "At W, Si1 and Si2, a coarser mesh of k-points may change the gradient by up to a quarter, or by 0.04 × 10²¹ V/m² where it is small."]}, "run_times": {"this_property": ["r²SCAN single point with electric field gradients (16 atoms, 1,029 k-points): 12 s on 16 vCPUs (AMD EPYC).", "r²SCAN single point with electric field gradients (16 atoms, 360 k-points): 19 s on 4 vCPUs (AMD EPYC).", "r²SCAN single point (16 atoms, 360 k-points): 31 s on 4 vCPUs (AMD EPYC).", "Together these used 6.5 vCPU-minutes."]}}